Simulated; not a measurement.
{"material": "amorphous Ga₃₈Bi₃₆Te₂₆ oxide", "family": "optical oxide films and glasses", "design": {"base": "Te", "second": "Ga", "second_percent": 38, "third": "Bi", "third_percent": 36, "fourth": null, "fourth_percent": 0}, "nominal_atomic_percent": {"Bi": 13.69, "Ga": 14.45, "O": 61.98, "Te": 9.89}, "method": "One cell of this glass, which learned potentials quenched from the melt and DFT then relaxed. One cell's values scatter about the glass's. Springs kept the hot anions from pairing. So fast a quench leaves more disorder than a real glass has, and the composition may really crystallise or unmix. VASP then calculated the cells in r²SCAN+rVV10 at one k-point, without spin. A learned potential proposes how the ions follow a strain or a field, and directions in which it slides are pinned. That can leave one cell's modulus a fifth too high. The moduli are Voigt's averages, an upper bound. Neighbours are counted within 1.32 times the cation's usual distance to its three nearest anions, and their means are over the cations. The mean bond length averages each kind of bond's median. The formation energy is from the elements' crystals and molecules, with no correction. The electrons' responses are plain r²SCAN's. The spectrum is of independent electrons on a finer mesh, with the empty bands raised by HSE06's shift. Tauc's line is fitted where α is 30,000 to 200,000 per cm, and no gap is given where it ends well below the cells' lowest transitions. The index is at 633 nm, from ε∞ in a finite field, with that spectrum's dispersion.", "check_against_measurements": {"summary": "Against measurements on dense films and bulk glasses of oxides and oxynitrides, this method's mean error, and its root-mean-square error in a change, were: density 1% low and 5% (45 cases); Young's modulus 18% low and 21% (29 cases); index 1% high and 3% (34 cases); dielectric constant κ 3% low and 37% (76 cases); Tauc gap 13% low and 23% (31 cases, and 1 with no value). Over amorphous materials of all sorts, they were 1% high and 2% for 50 bond lengths, and 1% high and 13% for 53 coordination numbers. No formation energy or thermal conductivity was compared.", "properties": {"density": {"bar": "met", "least_change_taken_as_resolved": "12%"}, "Young's modulus": {"bar": "missed, with an error in a change of 21% (23% among films), against a bar of 11% and 64% for predicting no change", "least_change_taken_as_resolved": "26%"}, "refractive index": {"bar": "missed, with an error in a change of 4.1% among films, against a bar of 3.5% and 19% for predicting no change", "least_change_taken_as_resolved": "7%"}, "dielectric constant κ": {"bar": "missed, with an error in a change of 37% (45% among films), against a bar of 15% and 90% for predicting no change", "least_change_taken_as_resolved": "57%"}, "Tauc gap": {"bar": "missed, with an error in a change of 23%, against a bar of 9% and 39% for predicting no change", "least_change_taken_as_resolved": "26%"}, "mean bond length": {"bar": "missed, with an error in a change of 2.7% among films, against a bar of 2% and 22% for predicting no change", "least_change_taken_as_resolved": "4%"}, "mean coordination number": {"bar": "missed, with an error in a change of 13% (15% among films), against a bar of 10% and 69% for predicting no change", "least_change_taken_as_resolved": "17%"}}}, "atoms_in_the_cell": {"Bi": 13, "Ga": 15, "O": 62, "Te": 10}, "density_g_per_cm3": 6.408, "youngs_modulus_gpa": 47.404, "mean_coordination": 4.474, "mean_bond_length_angstrom": 2.04, "formation_energy_ev_per_atom": -1.516, "bulk_modulus_gpa": 36.28, "shear_modulus_gpa": 18.485, "failures": [], "structure_from_the_learned_potential": {"cubic_cell_side_angstrom": 11.72, "positions_angstrom": {"Bi": [[9.788, 6.619, 8.297], [6.433, 1.935, 11.49], [5.768, 10.337, 4.865], [11.466, 11.718, 7.058], [9.423, 5.067, 4.834], [0.37, 7.609, 10.712], [1.529, 6.227, 7.043], [5.403, 4.776, 7.06], [2.399, 3.794, 9.821], [1.237, 11.34, 11.077], [0.773, 9.078, 2.708], [3.614, 0.365, 2.292], [4.11, 7.467, 9.136]], "Ga": [[9.193, 9.788, 9.99], [3.641, 9.202, 1.234], [2.388, 9.378, 6.285], [9.708, 10.792, 4.256], [6.708, 7.894, 6.635], [1.651, 3.409, 5.83], [0.77, 0.84, 3.984], [7.419, 0.443, 9.025], [9.114, 1.979, 2.436], [4.523, 3.057, 4.394], [6.842, 3.772, 2.416], [3.105, 0.496, 5.804], [8.246, 3.39, 8.091], [11.064, 8.465, 5.602], [8.479, 9.901, 6.991]], "O": [[8.327, 10.758, 5.393], [0.482, 4.202, 4.553], [0.465, 3.013, 10.436], [4.499, 10.157, 2.653], [0.816, 2.055, 2.648], [5.534, 6.936, 7.655], [10.485, 5.417, 10.599], [10.066, 8.19, 9.873], [1.158, 8.563, 5.215], [5.064, 3.499, 2.711], [6.439, 4.973, 0.812], [8.053, 1.032, 10.611], [2.797, 10.781, 0.673], [10.451, 10.915, 10.753], [11.631, 10.811, 1.49], [1.522, 1.556, 5.583], [7.709, 5.122, 3.361], [7.808, 2.688, 1.257], [4.027, 1.046, 7.338], [10.43, 6.269, 3.294], [2.852, 0.636, 9.812], [2.341, 4.276, 2.486], [7.513, 4.942, 7.478], [0.263, 6.903, 8.592], [10.616, 6.802, 6.216], [10.922, 8.045, 1.219], [5.632, 0.23, 9.527], [9.956, 3.347, 8.743], [2.967, 5.771, 8.629], [2.132, 5.32, 11.379], [7.395, 3.77, 10.089], [8.854, 2.902, 6.133], [7.742, 6.94, 5.21], [10.183, 1.37, 0.897], [5.388, 5.549, 5.035], [7.554, 9.63, 10.868], [1.156, 4.088, 7.441], [1.951, 11.276, 3.469], [3.569, 3.174, 0.074], [2.329, 8.02, 1.493], [9.199, 0.126, 2.872], [11.068, 0.183, 4.958], [5.6, 8.235, 4.964], [7.288, 1.821, 7.829], [5.146, 5.547, 10.136], [6.009, 11.659, 0.743], [4.161, 1.195, 4.409], [1.359, 9.446, 10.24], [2.857, 8.155, 7.514], [10.466, 9.17, 3.997], [7.641, 2.329, 3.693], [10.539, 9.803, 6.848], [8.343, 8.151, 7.593], [10.118, 3.337, 3.205], [3.78, 10.44, 5.667], [8.186, 7.931, 2.303], [8.649, 10.875, 8.552], [3.376, 3.853, 5.536], [5.996, 3.035, 5.634], [1.687, 11.002, 6.94], [6.468, 9.78, 6.884], [5.152, 8.887, 0.18]], "Te": [[4.021, 11.44, 8.684], [6.899, 5.478, 10.787], [7.437, 1.796, 5.558], [9.53, 6.816, 1.697], [3.448, 4.794, 1.03], [6.389, 6.671, 3.877], [9.864, 11.247, 0.896], [10.375, 3.55, 10.599], [0.3, 3.883, 2.686], [6.663, 9.88, 0.819]]}}, "structure_relaxed_by_dft": {"cubic_cell_side_angstrom": 11.605, "positions_angstrom": {"Bi": [[9.684, 6.495, 8.218], [6.268, 1.94, 11.343], [5.812, 10.289, 4.855], [11.366, 0.199, 6.812], [9.508, 4.936, 4.661], [0.361, 7.323, 10.659], [1.442, 6.054, 6.87], [5.264, 4.774, 7.105], [2.404, 3.758, 9.805], [1.355, 10.967, 10.882], [0.84, 9.036, 2.718], [3.571, 0.199, 2.255], [3.857, 7.32, 9.122]], "Ga": [[9.223, 9.685, 9.9], [3.735, 8.798, 1.298], [2.402, 9.249, 6.173], [9.513, 10.601, 4.048], [6.622, 7.891, 6.717], [1.525, 3.32, 5.606], [0.571, 0.724, 3.635], [7.43, 0.395, 8.969], [8.882, 1.961, 2.443], [4.516, 3.024, 4.352], [6.735, 3.922, 2.319], [2.964, 0.444, 5.645], [8.181, 3.408, 8.112], [11.024, 8.416, 5.536], [8.501, 9.797, 6.943]], "O": [[8.197, 10.217, 5.19], [0.447, 4.252, 4.321], [0.45, 3.176, 10.573], [4.531, 9.902, 2.649], [1.074, 2.12, 2.569], [5.418, 6.93, 7.697], [10.207, 5.406, 10.641], [10.056, 8.089, 9.714], [1.22, 8.457, 5.012], [4.995, 3.563, 2.687], [6.533, 5.152, 0.775], [7.957, 0.971, 10.612], [2.508, 10.207, 0.941], [10.529, 10.752, 10.75], [11.4, 10.958, 1.964], [1.328, 1.464, 5.393], [7.7, 5.166, 3.327], [7.611, 2.676, 1.25], [3.901, 1.011, 7.217], [10.421, 6.236, 3.071], [2.951, 0.379, 9.738], [2.155, 4.727, 2.344], [7.375, 4.995, 7.719], [0.32, 6.554, 8.612], [10.618, 6.768, 6.189], [10.729, 8.23, 1.162], [5.616, 0.25, 9.341], [9.898, 3.31, 8.779], [3.021, 5.537, 8.335], [2.243, 5.62, 11.006], [7.351, 3.683, 10.082], [8.746, 3.084, 6.125], [7.668, 6.877, 5.324], [10.063, 1.389, 0.975], [5.349, 5.469, 5.037], [7.534, 9.59, 10.711], [0.901, 3.966, 7.179], [1.917, 11.066, 3.555], [3.345, 3.433, 0.146], [2.703, 7.346, 1.478], [8.742, 0.069, 2.774], [10.735, 0.273, 4.724], [5.548, 8.201, 5.046], [7.334, 1.787, 7.768], [5.065, 5.361, 10.018], [5.761, 11.515, 0.648], [4.068, 1.152, 4.262], [1.535, 9.082, 10.057], [2.724, 8.03, 7.439], [10.545, 9.099, 3.873], [7.54, 2.425, 3.739], [10.49, 9.788, 6.703], [8.259, 8.106, 7.664], [10.049, 3.238, 3.15], [3.782, 10.322, 5.613], [8.169, 8.114, 2.557], [8.768, 10.837, 8.47], [3.277, 3.75, 5.46], [5.887, 2.876, 5.708], [1.632, 10.881, 6.778], [6.429, 9.838, 6.95], [5.188, 8.745, 0.116]], "Te": [[4.091, 11.221, 8.457], [6.843, 5.462, 10.561], [7.442, 1.833, 5.567], [9.359, 6.999, 1.684], [3.375, 5.209, 0.983], [6.362, 6.662, 3.974], [9.77, 11.159, 0.946], [10.211, 3.532, 10.641], [0.326, 3.861, 2.458], [6.615, 9.828, 0.763]]}}, "run_times": ["melt and quench on the learned potential PET-MAD-S 1.6 (with VASP's single points, to correct its pressure), 6 runs (97 to 100 atoms): 8,176 to 8,884 s each on 4 vCPUs (AMD EPYC).", "r²SCAN+rVV10 relaxation in VASP, 6 runs (97 to 100 atoms): 946 to 3,061 s each on 16 vCPUs (AMD EPYC, Intel Xeon).", "r²SCAN response to a field in VASP, 4 runs (100 atoms): 1,750 to 6,008 s each on 16 vCPUs (AMD EPYC).", "r²SCAN response to a field in VASP (again, by damped steps, as the Born charges had missed their sum rule), 3 runs (100 atoms): 2,500 to 3,603 s each on 16 vCPUs (AMD EPYC).", "r²SCAN+rVV10 force constants in VASP, 3 runs (100 atoms): 921 to 1,183 s each on 16 vCPUs (AMD EPYC).", "r²SCAN+rVV10 elastic constants in VASP, 6 runs (97 to 100 atoms): 1,399 to 3,470 s each on 16 vCPUs (AMD EPYC, Intel Xeon).", "HSE06 levels in VASP, 4 runs (100 atoms): 248 to 425 s each on 16 vCPUs (AMD EPYC, Intel Xeon).", "r²SCAN optical spectrum in VASP, 4 runs (100 atoms): 635 to 1,190 s each on 16 vCPUs (AMD EPYC).", "r²SCAN response to a field in VASP (again, by damped steps, as the Born charges had missed their sum rule), with no result: 3,967 s on 16 vCPUs (AMD EPYC)."]}